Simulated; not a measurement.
{"formula": "Ta4Co3", "space_group": "P6/mmm", "property": "orbital make-up of the electronic states", "method": {"name": "r²SCAN, with Löwdin's projections of the states", "program": "our DFT code", "known_error": "In our tests on 61 crystals, our DFT code and VASP agreed within 0.05 eV on a centre and 1 point on a share nine times in ten, but another choice of orbitals often changes a share by 10 to 60% of itself, and typically moves a centre by 0.1 eV, or by 0.3 for an early metal's d and 0.7 for a metal's p."}, "notes": ["Our DFT code projects the states on free atoms' orbitals, made orthogonal by Löwdin's method, and our own script averages over energy, so counts and shares are approximate.", "A shell's centre is the mean energy of the middle 80% of its filled states, over all its element's atoms, and its marks are the means around their 10% and 90% points. Its count includes its share of the bonds, so a formally empty shell has one too.", "Energies are from the Fermi level, and states are counted down to −12 eV, or −17 for Ta 5d. A shell may have gaps between its marks, so its centre is a mean and needn't be a level. Weight in a distant band can pull a mark far out, and the centre too.", "Densities of states are of both spins, and are converged to about 5%, except beside narrow peaks and in dips. Those at the Fermi level are averaged over about 0.1 eV, so beside a steep edge they take in its tail.", "The rest of the states lies in shells that aren't named, such as most elements' outer s, or in no orbital, as between the atoms. Most metals' empty p shells aren't projected on, so their neighbours' counts and shares take in part of that weight.", "These states are calculated without spin–orbit coupling, which would split Ta 5d.", "The remaining notes are on the crystal's structure and ground state.", "r²SCAN puts the magnetic metals Cr, Fe and Co too low in energy beside many of their compounds, so one that has been made can seem unstable, most of all where that element is among its competing phases.", "r²SCAN can give a metal moments that are too large, or that the real one lacks, and can choose the wrong order."], "values": {"filled_shells": {"Ta 5d": {"electrons_per_atom": 4.1, "centre_eV": -2.43, "lower_mark_eV": -4.7, "upper_mark_eV": -0.5}, "Co 3d": {"electrons_per_atom": 7.7, "centre_eV": -2.43, "lower_mark_eV": -4.2, "upper_mark_eV": -0.8}}, "states_at_the_fermi_level_per_eV_per_atom": 1.01, "mean_states_per_eV_per_atom_in_ranges_from_the_fermi_level": {"−1.5 to 0 eV": 0.98, "−0.3 to 0 eV": 1.08, "0 to 0.3 eV": 0.77, "0 to 1.5 eV": 0.91}, "shares_at_the_fermi_level_percent": {"Ta 5d": 53, "Co 3d": 36, "the rest": 11}, "states_at_the_fermi_level_per_eV_per_atom_of_its_element": {"Ta 5d": 0.94, "Co 3d": 0.84}}, "structure": {"cell": {"a": 4.843, "c": 5.028}, "sites": [["Ta", "2c", "1/3", "2/3", 0], ["Ta", "2e", 0, 0, 0.2506], ["Co", "3g", 0.5, 0, 0.5]], "relaxed_in": "r²SCAN", "starting_structure": "a calculated one from the Alexandria database"}, "ground_state": {"method": "r²SCAN", "program": "our DFT code", "energy_above_hull_meV_per_atom": 100, "magnetic_order": "antiferromagnetic"}, "notes_on_the_results": {"notes": ["Within 1.5 eV of the Fermi level the density of states, per eV and atom and averaged over about 0.1 eV, is highest (1.53) at the lower end of that range. Within 1.5 eV of the Fermi level it is lowest (0.58) at the upper end of that range."]}, "run_times": {"this_property": ["Our DFT code, r²SCAN single point with density of states (14 atoms, 324 k-points, 1,792-point k-mesh for the density of states, spin-polarised): 97 s on 16 vCPUs (Intel Xeon)."]}}